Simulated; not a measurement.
{"formula": "K3SmGa3B12S12I", "space_group": "P6_322", "property": "relaxed structure and ground state", "method": {"name": "LAK", "program": "VASP 6.6.1", "in_general": "The crystal is relaxed with density functional theory in VASP, a plane-wave PAW code, using LAK, a meta-GGA functional, with spin. DFT starts from a learned potential's guess (PET-MAD or PET-OMat) where that lies near the starting structure, and from the starting structure too where the guess goes far. A few collinear magnetic orders are tried wherever a moment survives, and the relaxation keeps the starting symmetry unless such an order lowers it. All this is at 0 K, for perfectly ordered crystals, without zero-point energy, spin–orbit coupling, a Hubbard U or long-range dispersion forces. VASP gives the energies, forces and stresses, and our own optimiser moves the atoms and the cell, with the stress corrected for the finite cutoff.", "caveats": ["Sm's empty 4f level may really lie below the conduction band, and narrow the gap.", "Holding 4f in the core can leave false steps in formation energy against La and Lu, which keep it in the valence. We haven't measured them in LAK. A frozen 4f shell overstates the lanthanides' contraction. In our r²SCAN tests against measured cells, insulators' volumes were typically 2% too large with Pr or Nd and 1 to 2% too small with Dy to Tm, against 0.5% too large with Y, La or Lu.", "Spin–orbit coupling, which is left out, may narrow this gap. In our tests on 207 iodides, pooled over methods from PBE and r²SCAN to hybrids and G₀W₀, it took 0.2 eV off the gap in the median, and up to 0.5.", "Our PAW files hold the 4f electrons of Sm in the core, as those of a trivalent ion, so its 4f moments and levels are left out unless a method treats that shell by name."]}, "notes": ["Sm is calculated as trivalent, with its 4f electrons held in the core, so their moment and levels are left out.", "Holding 4f in the core can leave false steps in formation energy against La and Lu, which keep it in the valence. We haven't measured them in LAK. A frozen 4f shell overstates the lanthanides' contraction. In our r²SCAN tests against measured cells, insulators' volumes were typically 2% too large with Pr or Nd and 1 to 2% too small with Dy to Tm, against 0.5% too large with Y, La or Lu. Sm's empty 4f level may really lie below the conduction band, and narrow the gap."], "values": {"volume_Å3_per_atom": 21.32, "density_g_per_cm3": 2.72, "formation_energy_eV_per_atom": -0.952, "band_gap_eV": 2.88, "least_direct_gap_eV": 2.88, "magnetic_order_without_4f_moments": "none"}, "structure": {"cell": {"a": 12.937, "c": 9.413}, "sites": [["K", "6g", 0.7822, 0, 0], ["Sm", "2c", "1/3", "2/3", 0.25], ["Ga", "6g", 0.459, 0, 0], ["B", "12i", 0.2042, 0.536, 0.7839], ["B", "12i", 0.2526, 0.5886, 0.6077], ["S", "12i", 0.0667, 0.3924, 0.8211], ["S", "12i", 0.1596, 0.5072, 0.4489], ["I", "2b", 0, 0, 0.25]], "relaxed_in": "LAK", "starting_structure": "a measured one from the Crystallography Open Database", "before_relaxation": {"space_group": "P6_322", "cell": {"a": 12.921, "c": 9.318}, "sites": [["K", "6g", 0.7851, 0, 0], ["Sm", "2c", "1/3", "2/3", 0.25], ["Ga", "6g", 0.4618, 0, 0], ["B", "12i", 0.2034, 0.5358, 0.7832], ["B", "12i", 0.2504, 0.5879, 0.6062], ["S", "12i", 0.0645, 0.393, 0.8205], ["S", "12i", 0.1592, 0.5067, 0.4459], ["I", "2b", 0, 0, 0.25]]}}, "measured": ["Measured at an unlisted temperature: a = 12.921 Å and c = 9.318 Å (Guo et al., Chemical Communications, 2009; COD 7104623). The relaxed volume is 1.3% larger. In the measured cell, the relaxed fractional coordinates put every atom within 0.04 Å of its measured place."], "notes_on_the_results": {"notes": ["Relaxed K₃SmGa₃B₁₂S₁₂I: space group P6_322, 64 atoms in the primitive cell, 21.32 Å³ per atom, 2.72 g/cm³", "Neighbours: K has 4 S (2 at 3.28 and 2 at 3.61 Å) and 2 I at 3.67 Å [2 more S at 4.02 Å]. Sm has 6 S at 2.86 Å [SmS₆ octahedron, angles 82 to 103°]. Ga has 4 S (2 at 2.25 and 2 at 2.36 Å) [GaS₄ tetrahedron, angles 103 to 117°]. B1 and B2 have 5 B at 1.77 to 1.82 Å and 1 S at 1.85 to 1.88 Å. S1 has 1 B at 1.85 Å, 1 Ga at 2.25 Å (B–S–Ga 97°) and 1 K at 3.61 Å. S2 has 1 B at 1.88 Å, 1 Ga at 2.36 Å (B–S–Ga 96°), 1 Sm at 2.86 Å and 1 K at 3.28 Å. I has 6 K at 3.67 Å.", "Formation energy: −0.952 eV per atom, from bcc K (space group Im-3m), rhombohedral Sm (space group R-3m, with weak antiferromagnetic 5d moments in LAK), α-Ga (space group Cmce), α-rhombohedral B (space group R-3m), orthorhombic S₈ (space group Fddd) and solid I₂ (space group Cmce).", "Magnetism: no moments survive from a start with parallel spins. Sm's 4f moment is left out, since its 4f electrons are held in the core.", "Band gap (LAK): 2.88 eV, direct, at Γ. Spin–orbit coupling, which is left out, may narrow this gap. In our tests on 207 iodides, pooled over methods from PBE and r²SCAN to hybrids and G₀W₀, it took 0.2 eV off the gap in the median, and up to 0.5."]}, "run_times": {"this_calculation": ["The learned potential PET-OMat, first guess at the structure, which DFT may not use (64 atoms): 14 s on 4 vCPUs (Intel Xeon).", "VASP, LAK single point, 2 runs (64 atoms): 21 min (2×2×2 k-mesh, spin-polarised, light settings) and 23 min (36 k-points) on 16 vCPUs (AMD EPYC).", "The learned potential PET-OMat, finite-difference Hessian to precondition DFT's relaxation (64 atoms): 12 s on 4 vCPUs (AMD EPYC).", "VASP, LAK relaxation (64 atoms, 2×2×2 k-mesh, 7 steps): 79 min on 16 vCPUs (AMD EPYC).", "VASP, LAK single point with band energies (64 atoms, 12 k-points, bands at 31 k-points): 58 min on 16 vCPUs (AMD EPYC).", "Together these used 48 vCPU-hours."]}}